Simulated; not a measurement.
{"material": "Co(0001) on HfO₂(210) (polar orthorhombic hafnia structure)", "family": "metal films on oxides and halides", "design": {"metal": "Co(0001)", "substrate": "o-HfO2(210)"}, "interface": "Co(0001) on HfO₂(210) (polar orthorhombic hafnia structure)", "metal_structure": "hcp", "model": "A clean film on a clean face, at 0 K. It is strained to a common cell with at least six of its atoms to a layer, and never to a smaller one or a multiple of that, even where the two lattices match, so it usually meets the face at many different sites. The work of adhesion is the work to part them, or twice the metal's surface energy if that is less. The contact angle follows from it by the Young–Dupré equation.", "method": "r²SCAN+rVV10 with PAW at 450 eV, in the DFT code. The learned potential PET-MAD searched for the face's reconstruction and the film's placing, and DFT relaxed the lowest that it found, with the ceramic's lower half held and the film's outer layers rigid. There is no dipole correction. Each material's crystal and surface energy, and an insulator's band edges, were calculated once beforehand, and aren't among this design's timed runs.", "check_against_measurements": {"summary": "The work of adhesion was compared with published wetting, mostly read at second hand (Harding 1970, Ogino 1973, Li 1992, Gladkikh 2015, and others). Nearly all is of liquid drops, whose works were divided by 0.78, the median ratio of the liquids' measured tensions to the calculated surface energies. On 46 pairs, changes were 0.73 J/m² off, against 0.84 for predicting none, but changes of substrate alone were no better than predicting none, and Fe, Co and Ni on silica came out about 1 J/m² too low. So the least change is supported only for a change of metal. A single contact angle, fitted to all pairs, does better, at 0.60. Pairs that reacted in the laboratory were left out, though some are allowed here, such as Ti on MgO. The angle was not scored, and the height and the barrier are unchecked. Three pairs that were found later, on Y₂O₃ and BaTiO₃, were missed by 0.4 to 0.6 J/m², and leave those figures nearly as they are. Only 16 of the listed crystals were compared, so the rest are unchecked, as are films of Sb, Bi and compounds.", "properties": {"work of adhesion": {"bar": "missed, with an error in a change of 0.73 J/m² where at most 0.45 was allowed, and 73% of signs right where 80% were needed", "least_change_taken_as_resolved": "0.8 J/m²"}}, "failed": {"a work of adhesion's change between two substrates": "an error in a change of 0.68 J/m², against a bar of 0.45 and 0.60 for predicting no change"}}, "known_limit": "The work to part is the strained film's, while the metal's surface energy is the unstrained one. The contact angle, the cap on the work of adhesion and any interface energy therefore mix the two, and may be biased where the strain changes the film's area by over 5%, as it does in this cell. The size of that bias wasn't calculated.", "warnings": ["The pair was screened for reactions by a potential with no spin, which can miss this metal's."], "work_of_adhesion_J_per_m2": 1.42, "work_to_part_J_per_m2": 1.42, "work_to_part_before_sides_relax_J_per_m2": 1.93, "work_to_part_by_PET_MAD_J_per_m2": 1.43, "contact_angle_degrees": 116, "metal_surface_energy_J_per_m2": 2.55, "ceramic_surface_energy_mean_of_both_faces_J_per_m2": 1.91, "first_layer_above_highest_ceramic_atom_angstrom": 1.7, "first_layer_to_nearest_ceramic_atom": {"Co–O": {"least_angstrom": 1.9, "mean_angstrom": 2.59}, "Co–Hf": {"least_angstrom": 2.58, "mean_angstrom": 3.1}}, "in_the_top_angstrom_of_a_cell_of_the_bare_face": "4 O and 2 Hf", "area_angstrom2": 114.2, "film_principal_strains": [0.0605, 0.0235], "angle_as_laid_between_film_shortest_in_plane_bond_and_face_shortest_repeat_degrees": 0.0, "k_mesh": [5, 1, 1], "electron_barrier_with_HSE06_edges_eV": 2.64, "ceramic_HSE06_gap_on_its_mesh_eV": 6.14, "barrier_range_over_the_middle_atoms_eV": 0.77, "barrier_definition": "The bulk's HSE06 conduction edge, lined up on the electrostatic potential at the slab's middle atoms, less the slab's r²SCAN+rVV10 Fermi level. The range is the span of those atoms' line-ups. That span is between single sites of a thin, relaxed slab, and isn't the mean's error. In 173 test designs the innermost atoms alone moved the mean by at most about 0.25 eV.", "bulk_HSE06_and_r2SCAN_edges_seconds_on_16_CPUs": 103, "crystals": ["HfO₂ is indexed in Pca21, with a = 5.230 Å, b = 5.018 Å, c = 5.045 Å, as DFT relaxed it. It started from the Materials Project's entry mp-685097, which PET-MAD relaxed first."], "structure_relaxed_by_PET_MAD": {"cell_angstrom": [[0.0, 5.045, 0.0], [-22.634, 0.0, 0.0], [0.0, 0.0, 27.236]], "elements": ["O", "O", "Hf", "Hf", "Hf", "Hf", "O", "O", "O", "O", "O", "O", "O", "O", "O", "O", "O", "O", "Hf", "Hf", "Hf", "Hf", "O", "O", "O", "O", "Hf", "Hf", "Hf", "Hf", "O", "O", "O", "O", "O", "O", "O", "O", "O", "O", "O", "O", "Hf", "Hf", "Hf", "Hf", "O", "O", "O", "O", "Hf", "Hf", "Hf", "Hf", "O", "O", "O", "O", "O", "O", "O", "O", "O", "O", "O", "O", "Hf", "Hf", "Hf", "Hf", "O", "O", "O", "O", "Hf", "Hf", "Hf", "Hf", "O", "O", "O", "O", "O", "O", "O", "O", "O", "O", "O", "O", "Hf", "Hf", "Hf", "Hf", "O", "O", "Co", "Co", "Co", "Co", "Co", "Co", "Co", "Co", "Co", "Co", "Co", "Co", "Co", "Co", "Co", "Co", "Co", "Co", "Co", "Co", "Co", "Co", "Co", "Co", "Co", "Co", "Co", "Co", "Co", "Co", "Co", "Co", "Co", "Co", "Co", "Co", "Co", "Co", "Co", "Co", "Co", "Co", "Co", "Co", "Co", "Co", "Co", "Co", "Co", "Co", "Co", "Co", "Co", "Co", "Co", "Co", "Co", "Co", "Co", "Co", "Co", "Co", "Co", "Co", "Co", "Co", "Co", "Co", "Co", "Co", "Co", "Co", "Co", "Co", "Co", "Co", "Co", "Co", "Co", "Co"], "positions_angstrom": [[-1.118, 0.884, 5.508], [-12.435, 0.884, 5.508], [-11.105, 2.067, 6.302], [-22.422, 2.067, 6.302], [-5.376, 0.134, 6.146], [-16.693, 0.134, 6.146], [-6.917, 1.157, 5.5], [-18.234, 1.157, 5.5], [-3.79, 1.349, 6.277], [-15.107, 1.349, 6.277], [-3.675, 3.916, 6.505], [-14.992, 3.916, 6.505], [-9.489, 0.938, 6.467], [-20.806, 0.938, 6.467], [-9.478, 3.449, 6.583], [-20.796, 3.449, 6.583], [-6.132, 3.438, 6.861], [-17.449, 3.438, 6.861], [-7.842, 2.287, 6.874], [-19.159, 2.287, 6.874], [-2.191, 0.112, 7.008], [-13.508, 0.112, 7.008], [-0.951, 3.43, 7.223], [-12.268, 3.43, 7.223], [-5.636, 0.897, 7.959], [-16.953, 0.897, 7.959], [-4.301, 2.605, 7.928], [-15.618, 2.605, 7.928], [-9.731, 4.888, 8.193], [-21.048, 4.888, 8.193], [-0.27, 0.979, 8.012], [-11.587, 0.979, 8.012], [-8.145, 1.214, 8.583], [-19.462, 1.214, 8.583], [-8.065, 3.75, 8.79], [-19.382, 3.75, 8.79], [-2.804, 1.268, 8.686], [-14.121, 1.268, 8.686], [-2.764, 3.77, 8.994], [-14.081, 3.77, 8.994], [-10.512, 3.242, 9.258], [-21.829, 3.242, 9.258], [-1.077, 2.526, 9.221], [-12.394, 2.526, 9.221], [-6.578, 0.004, 9.523], [-17.895, 0.004, 9.523], [-5.469, 3.215, 9.529], [-16.786, 3.215, 9.529], [-9.98, 0.729, 10.267], [-21.308, 0.713, 10.242], [-8.83, 2.482, 10.288], [-20.15, 2.482, 10.29], [-2.961, 0.022, 10.577], [-14.287, 0.026, 10.56], [-4.841, 0.738, 10.546], [-16.169, 0.733, 10.547], [-1.301, 1.258, 10.843], [-12.623, 1.269, 10.834], [-1.217, 3.774, 11.179], [-12.508, 3.803, 11.117], [-7.318, 1.223, 11.044], [-18.628, 1.226, 11.033], [-7.238, 3.743, 11.243], [-18.588, 3.74, 11.223], [-3.716, 3.466, 11.833], [-15.034, 3.437, 11.724], [-5.579, 2.445, 11.56], [-16.89, 2.456, 11.542], [-11.024, 0.038, 11.876], [-22.309, -0.008, 11.833], [-9.738, 3.39, 11.925], [-21.119, 3.322, 11.921], [-3.067, 0.859, 12.618], [-14.355, 0.822, 12.606], [-1.868, 2.539, 12.76], [-13.221, 2.572, 12.664], [-7.471, 4.886, 12.911], [-18.751, 4.918, 12.868], [-9.249, 0.84, 12.978], [-20.56, 0.816, 12.875], [-5.851, 1.005, 13.121], [-17.153, 1.049, 13.139], [-5.864, 3.526, 13.326], [-17.178, 3.571, 13.27], [-0.375, 1.235, 13.281], [-11.683, 1.405, 13.237], [-0.355, 3.67, 13.8], [-11.646, 3.902, 13.7], [-8.31, 3.633, 14.465], [-19.714, 3.76, 14.375], [-10.065, 2.55, 13.784], [-21.344, 2.433, 13.826], [-4.322, 4.747, 13.678], [-15.622, 4.746, 13.715], [-2.984, 3.251, 14.399], [-14.328, 3.213, 14.181], [-18.657, 3.255, 15.936], [-18.54, 5.813, 16.054], [-20.721, 4.532, 15.922], [-23.038, 3.422, 15.82], [-20.907, 6.992, 16.246], [-23.092, 5.881, 15.903], [-25.41, 4.498, 15.919], [-27.755, 3.191, 16.053], [-25.49, 7.052, 15.888], [-27.662, 5.732, 16.077], [-29.952, 4.511, 15.951], [-32.054, 3.292, 16.08], [-29.925, 6.997, 16.012], [-32.199, 5.822, 16.058], [-34.342, 4.356, 15.748], [-36.737, 3.242, 15.991], [-34.459, 6.871, 15.987], [-36.762, 5.77, 16.065], [-38.965, 4.592, 16.183], [-38.973, 7.042, 16.04], [-17.87, 4.493, 17.88], [-17.82, 7.076, 17.842], [-20.035, 5.713, 17.893], [-22.319, 4.582, 17.768], [-20.047, 3.286, 17.901], [-22.507, 7.093, 17.83], [-24.653, 5.781, 17.745], [-26.828, 4.49, 17.85], [-24.571, 3.264, 17.816], [-26.844, 7.043, 17.859], [-29.191, 5.773, 17.818], [-31.365, 4.565, 17.923], [-29.149, 3.272, 17.867], [-31.408, 7.038, 17.883], [-33.703, 5.692, 17.808], [-35.85, 4.499, 17.794], [-33.675, 3.218, 17.79], [-35.911, 7.063, 17.853], [-38.173, 5.836, 17.9], [-38.148, 3.252, 17.882], [-18.586, 3.262, 19.732], [-18.586, 5.784, 19.732], [-20.849, 4.523, 19.732], [-23.112, 3.262, 19.732], [-20.849, 7.045, 19.732], [-23.112, 5.784, 19.732], [-25.376, 4.523, 19.732], [-27.639, 3.262, 19.732], [-25.376, 7.045, 19.732], [-27.639, 5.784, 19.732], [-29.903, 4.523, 19.732], [-32.166, 3.262, 19.732], [-29.903, 7.045, 19.732], [-32.166, 5.784, 19.732], [-34.43, 4.523, 19.732], [-36.693, 3.262, 19.732], [-34.43, 7.045, 19.732], [-36.693, 5.784, 19.732], [-38.956, 4.523, 19.732], [-38.956, 7.045, 19.732], [-17.831, 4.523, 21.736], [-17.831, 7.045, 21.736], [-20.094, 5.784, 21.736], [-22.358, 4.523, 21.736], [-20.094, 3.262, 21.736], [-22.358, 7.045, 21.736], [-24.621, 5.784, 21.736], [-26.885, 4.523, 21.736], [-24.621, 3.262, 21.736], [-26.885, 7.045, 21.736], [-29.148, 5.784, 21.736], [-31.412, 4.523, 21.736], [-29.148, 3.262, 21.736], [-31.412, 7.045, 21.736], [-33.675, 5.784, 21.736], [-35.938, 4.523, 21.736], [-33.675, 3.262, 21.736], [-35.938, 7.045, 21.736], [-38.202, 5.784, 21.736], [-38.202, 3.262, 21.736]]}, "structure_relaxed_by_DFT": {"cell_angstrom": [[0.0, 5.045, 0.0], [-22.634, 0.0, 0.0], [0.0, 0.0, 27.236]], "elements": ["O", "O", "Hf", "Hf", "Hf", "Hf", "O", "O", "O", "O", "O", "O", "O", "O", "O", "O", "O", "O", "Hf", "Hf", "Hf", "Hf", "O", "O", "O", "O", "Hf", "Hf", "Hf", "Hf", "O", "O", "O", "O", "O", "O", "O", "O", "O", "O", "O", "O", "Hf", "Hf", "Hf", "Hf", "O", "O", "O", "O", "Hf", "Hf", "Hf", "Hf", "O", "O", "O", "O", "O", "O", "O", "O", "O", "O", "O", "O", "Hf", "Hf", "Hf", "Hf", "O", "O", "O", "O", "Hf", "Hf", "Hf", "Hf", "O", "O", "O", "O", "O", "O", "O", "O", "O", "O", "O", "O", "Hf", "Hf", "Hf", "Hf", "O", "O", "Co", "Co", "Co", "Co", "Co", "Co", "Co", "Co", "Co", "Co", "Co", "Co", "Co", "Co", "Co", "Co", "Co", "Co", "Co", "Co", "Co", "Co", "Co", "Co", "Co", "Co", "Co", "Co", "Co", "Co", "Co", "Co", "Co", "Co", "Co", "Co", "Co", "Co", "Co", "Co", "Co", "Co", "Co", "Co", "Co", "Co", "Co", "Co", "Co", "Co", "Co", "Co", "Co", "Co", "Co", "Co", "Co", "Co", "Co", "Co", "Co", "Co", "Co", "Co", "Co", "Co", "Co", "Co", "Co", "Co", "Co", "Co", "Co", "Co", "Co", "Co", "Co", "Co", "Co", "Co"], "positions_angstrom": [[-1.118, 0.884, 5.508], [-12.435, 0.884, 5.508], [-11.105, 2.067, 6.302], [-22.422, 2.067, 6.302], [-5.376, 0.134, 6.146], [-16.693, 0.134, 6.146], [-6.917, 1.157, 5.5], [-18.234, 1.157, 5.5], [-3.79, 1.349, 6.277], [-15.107, 1.349, 6.277], [-3.675, 3.916, 6.505], [-14.992, 3.916, 6.505], [-9.489, 0.938, 6.467], [-20.806, 0.938, 6.467], [-9.478, 3.449, 6.583], [-20.796, 3.449, 6.583], [-6.132, 3.438, 6.861], [-17.449, 3.438, 6.861], [-7.842, 2.287, 6.874], [-19.159, 2.287, 6.874], [-2.191, 0.112, 7.008], [-13.508, 0.112, 7.008], [-0.951, 3.43, 7.223], [-12.268, 3.43, 7.223], [-5.636, 0.897, 7.959], [-16.953, 0.897, 7.959], [-4.301, 2.605, 7.928], [-15.618, 2.605, 7.928], [-9.731, 4.888, 8.193], [-21.048, 4.888, 8.193], [-0.27, 0.979, 8.012], [-11.587, 0.979, 8.012], [-8.145, 1.214, 8.583], [-19.462, 1.214, 8.583], [-8.065, 3.75, 8.79], [-19.382, 3.75, 8.79], [-2.804, 1.268, 8.686], [-14.121, 1.268, 8.686], [-2.764, 3.77, 8.994], [-14.081, 3.77, 8.994], [-10.512, 3.242, 9.258], [-21.829, 3.242, 9.258], [-1.077, 2.526, 9.221], [-12.394, 2.526, 9.221], [-6.578, 0.004, 9.523], [-17.895, 0.004, 9.523], [-5.469, 3.215, 9.529], [-16.786, 3.215, 9.529], [-9.978, 0.727, 10.25], [-21.302, 0.708, 10.226], [-8.829, 2.48, 10.292], [-20.152, 2.474, 10.291], [-2.947, 0.044, 10.569], [-14.288, 0.019, 10.575], [-4.845, 0.734, 10.534], [-16.169, 0.721, 10.536], [-1.285, 1.269, 10.83], [-12.626, 1.267, 10.832], [-1.215, 3.796, 11.124], [-12.505, 3.8, 11.077], [-7.313, 1.226, 11.035], [-18.629, 1.225, 11.02], [-7.222, 3.744, 11.238], [-18.563, 3.742, 11.211], [-3.722, 3.491, 11.807], [-15.033, 3.406, 11.692], [-5.58, 2.436, 11.576], [-16.891, 2.443, 11.55], [-11.04, 0.039, 11.88], [-22.315, 0.006, 11.868], [-9.722, 3.413, 11.894], [-21.072, 3.359, 11.889], [-3.077, 0.9, 12.572], [-14.357, 0.789, 12.622], [-1.848, 2.583, 12.728], [-13.217, 2.571, 12.649], [-7.484, 4.872, 12.908], [-18.774, 4.902, 12.85], [-9.244, 0.878, 12.957], [-20.557, 0.864, 12.854], [-5.843, 0.991, 13.129], [-17.152, 1.014, 13.114], [-5.85, 3.517, 13.336], [-17.186, 3.539, 13.284], [-0.379, 1.295, 13.271], [-11.688, 1.392, 13.25], [-0.303, 3.762, 13.651], [-11.661, 3.879, 13.595], [-8.38, 3.693, 14.378], [-19.741, 3.766, 14.314], [-10.068, 2.571, 13.755], [-21.342, 2.493, 13.795], [-4.289, 4.728, 13.61], [-15.636, 4.705, 13.72], [-2.895, 3.341, 14.336], [-14.316, 3.205, 14.164], [-18.536, 3.409, 15.916], [-18.551, 5.935, 16.181], [-20.706, 4.65, 15.971], [-23.055, 3.453, 15.952], [-20.879, 6.975, 16.285], [-23.113, 5.948, 16.001], [-25.436, 4.609, 16.004], [-27.741, 3.266, 16.137], [-25.498, 7.116, 15.953], [-27.706, 5.81, 16.118], [-29.94, 4.466, 16.033], [-32.046, 3.218, 16.164], [-29.894, 6.966, 16.139], [-32.193, 5.734, 16.148], [-34.402, 4.38, 15.815], [-36.726, 3.321, 16.051], [-34.412, 6.915, 16.115], [-36.695, 5.842, 16.159], [-38.98, 4.714, 16.236], [-38.998, 7.172, 16.123], [-17.828, 4.55, 18.011], [-17.784, 7.157, 17.992], [-20.007, 5.803, 18.068], [-22.277, 4.638, 17.876], [-20.02, 3.32, 17.956], [-22.403, 7.186, 17.995], [-24.581, 5.822, 17.893], [-26.822, 4.525, 17.965], [-24.561, 3.295, 17.872], [-26.802, 7.052, 17.97], [-29.108, 5.75, 18.003], [-31.318, 4.525, 18.01], [-29.112, 3.252, 17.996], [-31.349, 7.013, 18.021], [-33.617, 5.776, 18.001], [-35.811, 4.587, 17.913], [-33.611, 3.301, 17.92], [-35.882, 7.143, 17.98], [-38.11, 5.929, 18.04], [-38.092, 3.381, 17.999], [-18.598, 3.299, 19.971], [-18.598, 5.822, 19.971], [-20.862, 4.561, 19.971], [-23.125, 3.299, 19.971], [-20.862, 7.083, 19.971], [-23.125, 5.822, 19.971], [-25.389, 4.561, 19.971], [-27.652, 3.299, 19.971], [-25.389, 7.083, 19.971], [-27.652, 5.822, 19.971], [-29.916, 4.561, 19.971], [-32.179, 3.299, 19.971], [-29.916, 7.083, 19.971], [-32.179, 5.822, 19.971], [-34.442, 4.561, 19.971], [-36.706, 3.299, 19.971], [-34.442, 7.083, 19.971], [-36.706, 5.822, 19.971], [-38.969, 4.561, 19.971], [-38.969, 7.083, 19.971], [-17.844, 4.561, 21.975], [-17.844, 7.083, 21.975], [-20.107, 5.822, 21.975], [-22.371, 4.561, 21.975], [-20.107, 3.3, 21.975], [-22.371, 7.083, 21.975], [-24.634, 5.822, 21.975], [-26.898, 4.561, 21.975], [-24.634, 3.3, 21.975], [-26.898, 7.083, 21.975], [-29.161, 5.822, 21.975], [-31.424, 4.561, 21.975], [-29.161, 3.3, 21.975], [-31.424, 7.083, 21.975], [-33.688, 5.822, 21.975], [-35.951, 4.561, 21.975], [-33.688, 3.3, 21.975], [-35.951, 7.083, 21.975], [-38.215, 5.822, 21.975], [-38.215, 3.3, 21.975]]}, "run_times": ["search of a film's placings with PET-MAD (176 atoms): 316 s on 16 vCPUs (AMD EPYC).", "r²SCAN+rVV10 relaxation of a slab (176 atoms): 953 s on 60 vCPUs (AMD EPYC).", "r²SCAN+rVV10 relaxation of a slab, 4 runs (80 to 96 atoms): 133 to 2,129 s each on 16 vCPUs (AMD EPYC, Intel Xeon).", "r²SCAN+rVV10 levels of a slab (176 atoms): 149 s on 60 vCPUs (AMD EPYC)."]}